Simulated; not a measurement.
{"formula": "Mg16VAl12", "space_group": "R3m", "property": "Bader charges", "method": {"name": "r²SCAN, with Bader's analysis of the density", "program": "our DFT code", "known_error": "In our tests on over 100 crystals, our DFT code's and VASP's mean charges of an element differed by 0.01 e in the median, and by about 0.3 e at most, in perchlorates, where our DFT code's match a calculation with all the electrons."}, "notes": ["Sites are numbered by element in the order of the structure's list, and are given only where an element's atoms differ by 0.05 e or more.", "A Bader charge is not an oxidation state: in a salt it's usually smaller, and in an alloy it also counts how the atoms share the space.", "Our own script averages the atoms' charges, and gives any maximum of the density on a bond between two like atoms of a non-metal or metalloid to those atoms.", "Electrons between the atoms, as in an electride, count as an atom's unless the density has a maximum there.", "The remaining notes are on the crystal's structure and ground state.", "r²SCAN can give a metal moments that are too large, or that the real one lacks, and can choose the wrong order."], "values": {"mean_charges_e": {"Mg": 1.39, "V": -0.01, "Al": -1.85}, "charges_of_unlike_sites_e": {"Mg1": 1.52, "Mg2": 1.4, "Mg3": 1.41, "Mg4": 1.36, "Mg5": 1.37, "Al1": -1.93, "Al2": -1.93, "Al3": -1.78}, "mean_basin_volumes_Å3": {"Mg": 8.0, "V": 20.8, "Al": 34.6}}, "structure": {"cell": {"a": 14.616, "c": 9.14}, "sites": [["Mg", "3a", 0, 0, 0], ["Mg", "9b", 0.1004, 0.8996, 0.4965], ["Mg", "9b", 0.1166, 0.8834, 0.8893], ["Mg", "9b", 0.2015, 0.7985, 0.1194], ["Mg", "18c", 0.0386, 0.3605, 0.3647], ["V", "3a", 0, 0, 0.312], ["Al", "9b", 0.209, 0.791, 0.6079], ["Al", "9b", 0.2709, 0.7291, 0.3716], ["Al", "18c", 0.0011, 0.1824, 0.1879]], "relaxed_in": "r²SCAN", "starting_structure": "a calculated one from the Alexandria database"}, "ground_state": {"method": "r²SCAN", "program": "our DFT code", "energy_above_hull_meV_per_atom": 59, "magnetic_order": "antiferromagnetic"}, "run_times": {"this_property": ["Our DFT code, r²SCAN single point with Bader charges (58 atoms, 108 k-points, spin-polarised): 3.8 min on 16 vCPUs (AMD EPYC)."]}}